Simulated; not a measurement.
{"formula": "CmPo2O5Br", "space_group": "I4/mmm", "property": "magnetic ground state among collinear orders", "method": {"name": "r²SCAN", "program": "dft", "known_error": "On compounds of Ce, Yb and the actinides in our tests, it told rightly whether a magnet has a net moment or is an antiferromagnet in 29 of 41, and gave moments to 30 of 43 that have no magnetic order."}, "notes": ["The moments are spins alone, and a site's is that within a sphere whose radius is about 0.4 of its atom's shortest bond.", "The values with spin–orbit coupling rest on a further run, with no atom moved and the spins started along c. All the others leave it out.", "Nearly all the compounds of Cm and Po from which the hull is built are copies of like elements' compounds, so a missing competing phase is likelier than usual.", "Without spin–orbit coupling, the gap in r²SCAN of a compound of Pb, Bi or Po can be far wider than the real one, as it is in PbTe and Bi₂Te₃.", "With spin–orbit coupling a gap in r²SCAN is usually too narrow, so it needn't be nearer the real one than the gap without."], "caution": "Some of these results are doubtful; see the notes after them.", "values": {"magnetic_order": "antiferromagnetic", "kind_of_order_is_decided_in_this_method": true, "net_moment_μB_per_formula_unit": 0.0, "site_moments_μB": {"Cm": [6.65, -6.65]}, "with_spin_orbit": {"sizes_of_spin_moments_μB": {"Cm": 6.48}}, "without_it_on_the_same_k_points": {"sizes_of_spin_moments_μB": {"Cm": 6.65}}, "list_of_orders": [{"order": "the ground state's order (spins opposed in all of the Cm–Cm pairs at 3.94 Å, none at 5.57 Å and all at 9.51 Å)", "energy_meV_per_magnetic_atom": -3.0}, {"order": "spins opposed in all of the Cm–Cm pairs at 3.94 Å, none at 5.57 Å and none at 9.51 Å", "energy_meV_per_magnetic_atom": -3.0}, {"order": "spins opposed in half of the Cm–Cm pairs at 3.94 Å, all at 5.57 Å and all at 9.51 Å", "energy_meV_per_magnetic_atom": -1.9}, {"order": "spins opposed in half of the Cm–Cm pairs at 3.94 Å, all at 5.57 Å and none at 9.51 Å", "energy_meV_per_magnetic_atom": -1.9}, {"order": "parallel spins", "energy_meV_per_magnetic_atom": 0}]}, "structure": {"cell": {"a": 5.571, "c": 19.018}, "sites": [["Cm", "4d", 0, 0.5, 0.25], ["Po", "4e", 0, 0, 0.1078], ["Po", "4e", 0, 0, 0.3718], ["Br", "4c", 0, 0.5, 0], ["O", "4e", 0, 0, 0.2664], ["O", "16m", 0.2343, 0.2343, 0.1605]], "relaxed_in": "r²SCAN", "starting_structure": "a guess, made by putting other elements into another crystal's structure, with its cell estimated from like compounds, by learned potentials and a fit to DFT's volumes"}, "ground_state": {"method": "r²SCAN", "program": "dft", "energy_above_hull_meV_per_atom": 0}, "notes_on_the_results": {"notes": ["By their coarse meshes of k-points, the list's energies can be several meV off.", "Spins are opposed in all of the Cm–Cm pairs at 3.94 Å and in none at 5.57 Å. The spins form alternating (101) layers, 2.7 Å apart. The pairs that O bridges at over 140° are Cm–O–Cm at 5.57 Å (167°), all parallel.", "This is the lowest state found from seven collinear starts. The list's distances and energies, per Cm, are from rougher runs with fewer k-points, on the structure relaxed from parallel spins. With the full k-points, and relaxed only where that promised a gain, this state lies 2.9 meV per Cm below parallel spins. Relaxing this order promised next to no gain, so its structure is the one to which the parallel start relaxed. The list leaves out further states, from −1.7 up."]}}